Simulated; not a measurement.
{"formula": "AlRhO3", "space_group": "P6_3/mmc", "property": "Seebeck coefficient against doping and temperature", "of": {"carriers": "electrons"}, "method": {"name": "Boltzmann equation at a constant relaxation time, on r²SCAN's bands with spin–orbit coupling", "program": "The DFT code and BoltzTraP2 26.3.1", "known_error": "In our only tests with gaps over 1 eV in r²SCAN, on three oxides and TiCoSb, whose gaps reach 2.2 eV, it fell short of all 14 measured coefficients, typically by a third. Our checks add no k-points between the lines that a note describes, so a value can occasionally be off by several times what they show, above all where many bands cross near an edge, as in a supercell."}, "notes": ["Each mass is that of one parabolic band with as many electrons and the same conductivity or Seebeck coefficient.", "The values without an axis are for grains of all orientations side by side.", "While one sign of carrier conducts, the coefficient depends on how the relaxation time changes with energy, and not on its length. The second set of values has scattering in proportion to the density of states, which in doped crystals missed measurements by more, nearly always falling short, and sometimes had the wrong sign.", "Doping only moves the Fermi level in the static crystal's bands, which is crude at 10²¹ per cm³. Phonon drag and polarons are left out, and whether the crystal can be so doped or so heated isn't calculated.", "The remaining notes are on the crystal's structure and ground state.", "In our tests on compounds of Rh, Ir, Pd, Pt or Au with oxygen or a halogen, the gap in r²SCAN was typically 30 to 50% narrower than HSE06's, which may itself be too wide."], "caution": "Some of these results are doubtful; see the notes after them.", "values": {"net_doping_per_cm3": [1e+18, 1e+19, 1e+20, 1e+21], "seebeck_coefficient_microvolt_per_K": {"300 K": [-690, -492, -296, -123], "600 K": [-780, -582, -384, -194], "900 K": [-832, -634, -436, -242]}, "seebeck_coefficient_with_scattering_by_density_of_states_microvolt_per_K": {"300 K": [-636, -438, -243, -74], "600 K": [-720, -522, -324, -135], "900 K": [-774, -575, -377, -183]}, "seebeck_coefficient_by_axis_microvolt_per_K": {"a": {"300 K": [-690, -492, -296, -122], "600 K": [-781, -583, -385, -196], "900 K": [-837, -638, -441, -247]}, "c": {"300 K": [-690, -492, -296, -124], "600 K": [-778, -579, -382, null], "900 K": [null, null, null, null]}}, "conductivity_over_relaxation_time_1e18_per_ohm_m_s": {"300 K": [0.019, 0.19, 1.9, 17], "600 K": [0.015, 0.15, 1.5, 13], "900 K": [0.011, 0.11, 1.1, 10]}, "conductivity_over_relaxation_time_by_axis_1e18_per_ohm_m_s": {"a": {"300 K": [0.019, 0.19, 1.9, 17], "600 K": [0.015, 0.15, 1.5, 13], "900 K": [0.011, 0.11, 1.1, 10]}, "c": {"300 K": [0.019, 0.19, 1.9, 17], "600 K": [0.015, 0.15, 1.5, null], "900 K": [null, null, null, null]}}, "fermi_level_above_the_conduction_band_bottom_eV": {"300 K": [-0.14, -0.08, -0.02, 0.06], "600 K": [-0.35, -0.23, -0.11, 0.03], "900 K": [-0.58, -0.41, -0.23, -0.04]}, "conductivity_mass_in_electron_masses": {"300 K": [1.5, 1.5, 1.5, 1.7], "600 K": [1.9, 1.9, 1.9, 2.1], "900 K": [2.6, 2.6, 2.6, 2.8]}, "seebeck_mass_in_electron_masses": {"300 K": [4.6, 4.6, 4.6, 4.6], "600 K": [4.6, 4.6, 4.6, 4.6], "900 K": [4.6, 4.6, 4.6, 4.6]}, "highest_power_factor_over_relaxation_time_1e10_W_per_m_K2_s": {"300 K": 26, "600 K": 51, "900 K": 59}, "doping_at_that_power_factor_per_cm3": {"300 K": 7e+20, "600 K": 1e+21, "900 K": 1e+21}, "seebeck_coefficient_at_that_power_factor_microvolt_per_K": {"300 K": -145, "600 K": -194, "900 K": -242}, "gap_of_these_bands_eV": 2.22}, "structure": {"cell": {"a": 3.116, "c": 11.757}, "sites": [["Al", "2c", "1/3", "2/3", 0.25], ["Rh", "2a", 0, 0, 0], ["O", "2b", 0, 0, 0.25], ["O", "4f", "1/3", "2/3", 0.0861]], "relaxed_in": "r²SCAN", "starting_structure": "a calculated one from the Materials Project"}, "ground_state": {"method": "r²SCAN", "program": "dft", "energy_above_hull_meV_per_atom": 39, "magnetic_order": "none"}, "notes_on_the_results": {"notes": ["The bands have a gap of 2.22 eV, against a gap of 2.23 eV without spin–orbit coupling.", "Within 0.3 eV of their bottom, the conduction bands have minima at a point near k = (0.27, 0, 0) (6 valleys). Here k is in the reciprocal axes of the conventional cell. Valleys with a barrier of under 15 meV between them count as one. Where two bands cross, the interpolation can make the crossing look like a valley.", "The sums count the calculated bands' states within 1.2 eV of the band edges, with BoltzTraP2's limit on the Fermi function's argument (fd._FD_XMAX) set to 60. For the second set, our script finds the mean squared velocity at each energy in bins of 0.005 meV, on up to eight randomly shifted k-meshes.", "BoltzTraP2 interpolated the bands from 207 k-points that symmetry leaves distinct, and misses further points near the edges by about 1 meV. The crystal's lattice planes lie up to 11.8 Å apart, so each k-point near a band edge was put on a line of 16 across the zone, at right angles to those planes. As a check, the sums were repeated with lines of half as many, and with a Fourier series that is smoother from one line to the next, each time with other random shifts. That changes the given tables of Seebeck coefficients and conductivities by 5% or less, with a coefficient's size taken as at least 86 μV/K and at most 500. Any that it changes by over 5%, or doesn't give, is null, as is an axis's coefficient wherever its conductivity is. So is any mass or power factor that rests on one, or itself changes by over 10%, or whose best doping isn't settled.", "The highest power factor is sought among the dopings of 10¹⁷ to 10²¹ per cm³ that give the coefficient the carriers' own sign, and leave the Fermi level within 0.5 eV of the gap. At 600 and 900 K it is still rising at one of those limits.", "The remaining notes are on the crystal's structure and ground state.", "The crystal lies 39 meV per atom above another structure of this formula, one from our own calculations in space group P6_3/mmc too but with its atoms arranged differently."]}, "run_times": {"this_property": ["r²SCAN+SOC single point with band energies, 2 runs (10 atoms, 128 k-points): 6 s (bands at 57 k-points) and 11 s (bands at 62 k-points) on 16 vCPUs.", "r²SCAN+SOC single point with band energies (10 atoms, 128 k-points, bands at 134 k-points): 41 s on 4 vCPUs (Intel Xeon).", "BoltzTraP2, band interpolation and Boltzmann transport, 3 runs (10 atoms, 10 bands): from 16 s (115 irreducible k-points) to 24 s (207 irreducible k-points) on 4 vCPUs (AMD EPYC), summing to 58 s.", "BoltzTraP2, band interpolation and search for valleys (10 atoms, 10 bands, 79 irreducible k-points): 4 s on 4 vCPUs (AMD EPYC).", "Together these used 11 vCPU-minutes."]}}